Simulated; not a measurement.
{"formula": "Li2Sn(OH)6", "space_group": "P2_1/c", "property": "Seebeck coefficient against doping and temperature", "of": {"carriers": "holes"}, "method": {"name": "Boltzmann equation at a constant relaxation time, on r²SCAN's bands with spin–orbit coupling", "program": "The DFT code and BoltzTraP2 26.3.1", "known_error": "In our only tests with gaps over 1 eV in r²SCAN, on three oxides and TiCoSb, whose gaps reach 2.2 eV, it fell short of all 14 measured coefficients, typically by a third. Our checks add no k-points between the lines that a note describes, so a value can occasionally be off by several times what they show, above all where many bands cross near an edge, as in a supercell."}, "notes": ["Each mass is that of one parabolic band with as many holes and the same conductivity or Seebeck coefficient.", "The values without an axis are for grains of all orientations side by side. In so low a symmetry the axes are the conductivity's principal ones, which are found anew at each doping and temperature.", "While one sign of carrier conducts, the coefficient depends on how the relaxation time changes with energy, and not on its length. The second set of values has scattering in proportion to the density of states, which in doped crystals missed measurements by more, nearly always falling short, and sometimes had the wrong sign.", "Doping only moves the Fermi level in the static crystal's bands, which is crude at 10²¹ per cm³. Phonon drag and polarons are left out, and whether the crystal can be so doped or so heated isn't calculated.", "The remaining notes are on the crystal's structure and ground state.", "The gap in r²SCAN is typically 20 to 30% too narrow, by our tests."], "caution": "Some of these results are doubtful; see the notes after them.", "values": {"net_doping_per_cm3": [1e+18, 1e+19, 1e+20, 1e+21], "seebeck_coefficient_microvolt_per_K": {"300 K": [735, 537, 341, 157], "600 K": [806, 608, 409, 213], "900 K": [844, 645, 447, 249]}, "seebeck_coefficient_with_scattering_by_density_of_states_microvolt_per_K": {"300 K": [670, 472, 276, 99], "600 K": [762, 564, 366, 174], "900 K": [810, 612, 414, 218]}, "seebeck_coefficient_by_axis_microvolt_per_K": {"best conducting": {"300 K": [728, 530, 333, 149], "600 K": [803, 605, 407, 211], "900 K": [840, 642, 444, 246]}, "second": {"300 K": [739, 540, 344, 156], "600 K": [799, 601, 402, 204], "900 K": [832, 634, 436, 237]}, "third": {"300 K": [748, 550, 354, 176], "600 K": [821, 622, 424, 227], "900 K": [863, 664, 466, 269]}}, "conductivity_over_relaxation_time_1e18_per_ohm_m_s": {"300 K": [0.0037, 0.037, 0.37, 3.3], "600 K": [0.0024, 0.024, 0.24, 2.2], "900 K": [0.0018, 0.018, 0.18, 1.7]}, "conductivity_over_relaxation_time_by_axis_1e18_per_ohm_m_s": {"best conducting": {"300 K": [0.0053, 0.053, 0.52, 4.5], "600 K": [0.0033, 0.033, 0.33, 3.0], "900 K": [0.0024, 0.024, 0.24, 2.2]}, "second": {"300 K": [0.0036, 0.036, 0.36, 3.2], "600 K": [0.0023, 0.023, 0.23, 2.1], "900 K": [0.0016, 0.016, 0.16, 1.5]}, "third": {"300 K": [0.0023, 0.023, 0.22, 2.1], "600 K": [0.0017, 0.017, 0.17, 1.6], "900 K": [0.0013, 0.013, 0.13, 1.3]}}, "fermi_level_below_the_valence_band_top_eV": {"300 K": [-0.16, -0.1, -0.04, 0.03], "600 K": [-0.38, -0.26, -0.14, -0.02], "900 K": [-0.62, -0.45, -0.27, -0.08]}, "conductivity_mass_in_electron_masses": {"300 K": [7.6, 7.6, 7.7, 8.7], "600 K": [12, 12, 12, 13], "900 K": [16, 16, 16, 17]}, "seebeck_mass_in_electron_masses": {"300 K": [6.5, 6.5, 6.5, 6.5], "600 K": [5.6, 5.6, 5.6, 5.4], "900 K": [5.0, 5.0, 5.0, 4.8]}, "highest_power_factor_over_relaxation_time_1e10_W_per_m_K2_s": {"300 K": 8.1, "600 K": 10, "900 K": 10}, "doping_at_that_power_factor_per_cm3": {"300 K": 9e+20, "600 K": 1e+21, "900 K": 1e+21}, "seebeck_coefficient_at_that_power_factor_microvolt_per_K": {"300 K": 166, "600 K": 213, "900 K": 249}, "gap_of_these_bands_eV": 4.71}, "structure": {"cell": {"a": 5.147, "b": 5.412, "c": 9.969, "beta": 113.88}, "sites": [["Li", "4e", 0.4434, 0.2438, 0.8447], ["Sn", "2a", 0, 0, 0], ["O", "4e", 0.0884, 0.2409, 0.8649], ["O", "4e", 0.2393, 0.7288, 0.9532], ["O", "4e", 0.387, 0.0911, 0.1645], ["H", "4e", 0.0565, 0.7425, 0.7349], ["H", "4e", 0.1575, 0.5627, 0.9314], ["H", "4e", 0.5003, 0.18, 0.1213]], "relaxed_in": "r²SCAN", "starting_structure": "a measured one from the Crystallography Open Database"}, "ground_state": {"method": "r²SCAN", "program": "dft", "energy_above_hull_meV_per_atom": 0, "magnetic_order": "none"}, "notes_on_the_results": {"notes": ["The holes are so heavy that they may hop rather than move in bands, which the calculation assumes.", "The bands have a gap of 4.71 eV, against a gap of 4.71 eV without spin–orbit coupling.", "Within 0.3 eV of their top, the valence bands have maxima at Γ (one valley), at the zone-boundary point k = (0, 0.5, 0.5) (one valley, 0.08 eV lower) and at a point near k = (0.26, 0.15, 0.24) (2 valleys, 0.29 eV lower). Here k is in the reciprocal axes of the conventional cell. Valleys with a barrier of under 15 meV between them count as one. Where two bands cross, the interpolation can make the crossing look like a valley.", "The sums count the calculated bands' states within 1.2 eV of the band edges, with BoltzTraP2's limit on the Fermi function's argument (fd._FD_XMAX) set to 60. For the second set, our script finds the mean squared velocity at each energy in bins of 0.005 meV, on up to eight randomly shifted k-meshes.", "BoltzTraP2 interpolated the bands from 723 k-points that symmetry leaves distinct, and misses further points near the edges by about 1 meV. The crystal's lattice planes lie up to 9.1 Å apart, so each k-point near a band edge was put on a line of 16 across the zone, at right angles to those planes. As a check, the sums were repeated with lines of half as many, and with a Fourier series that is smoother from one line to the next, each time with other random shifts. That changes the given tables of Seebeck coefficients and conductivities by 1% or less, with a coefficient's size taken as at least 86 μV/K and at most 500.", "The highest power factor is sought among the dopings of 10¹⁷ to 10²¹ per cm³ that give the coefficient the carriers' own sign, and leave the Fermi level within 0.5 eV of the gap. At 600 and 900 K it is still rising at one of those limits."]}, "run_times": {"this_property": ["r²SCAN+SOC single point with band energies, 3 runs (30 atoms, 36 k-points): from 12 s (bands at 12 k-points) to 22 s (bands at 56 k-points) on 16 vCPUs (AMD EPYC), summing to 52 s.", "r²SCAN+SOC single point with band energies, 3 runs (30 atoms, 36 k-points): from 45 s to 1.9 min (both of those: bands at 209 k-points) on 16 vCPUs (Intel Xeon), summing to 4.4 min.", "BoltzTraP2, band interpolation and Boltzmann transport, 3 runs (30 atoms, 16 bands): from 19 s (723 irreducible k-points) to 28 s (366 irreducible k-points) on 4 vCPUs (Intel Xeon), summing to 73 s.", "BoltzTraP2, band interpolation and search for valleys (30 atoms, 16 bands, 101 irreducible k-points): 4 s on 4 vCPUs (AMD EPYC).", "Together these used 90 vCPU-minutes."]}}